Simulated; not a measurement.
{"formula": "Tl2Te", "space_group": "C2/c", "property": "relaxed structure and ground state", "method": {"name": "BLYP", "program": "dft", "in_general": "The crystal is relaxed with density functional theory in a plane-wave PAW code, using BLYP, a GGA functional, with spin. DFT starts from a learned potential's guess (PET-MAD or PET-OMat) where that lies near the starting structure, and from the starting structure too where the guess goes far. A few collinear magnetic orders are tried wherever a moment survives, and the relaxation keeps the starting symmetry unless such an order lowers it. All this is at 0 K, for perfectly ordered crystals, without zero-point energy, spin–orbit coupling, a Hubbard U or long-range dispersion forces.", "caveats": ["Spin–orbit coupling, which is left out, may narrow this gap. In our tests on 202 insulators with thallium, pooled over methods from PBE and r²SCAN to hybrids and G₀W₀, it took 0.15 eV off the gap in the median, and up to 1.0."]}, "structure": {"cell": {"a": 18.524, "b": 9.68, "c": 32.72, "beta": 97.17}, "sites": [["Tl", "8f", -0.0241, 0.2202, 0.1474], ["Tl", "8f", 0.0555, 0.2133, 0.8049], ["Tl", "8f", 0.0679, 0.1411, 0.5948], ["Tl", "8f", 0.088, 0.4373, 0.9267], ["Tl", "8f", 0.1216, 0.406, 0.2567], ["Tl", "8f", 0.109, 0.459, 0.0464], ["Tl", "8f", 0.1065, 0.0816, 0.0007], ["Tl", "8f", 0.152, 0.015, 0.7047], ["Tl", "8f", 0.2537, 0.086, 0.324], ["Tl", "8f", 0.2017, 0.1872, 0.4446], ["Tl", "8f", 0.2412, 0.207, 0.1262], ["Te", "4e", 0, 0.1019, 0.25], ["Te", "8f", 0.0462, 0.254, 0.4933], ["Te", "8f", 0.0674, 0.4457, 0.6359], ["Te", "8f", 0.1186, 0.0909, 0.897], ["Te", "8f", 0.1852, 0.3864, 0.3628], ["Te", "8f", 0.2281, 0.2517, 0.7698]], "relaxed_in": "BLYP", "starting_structure": "a measured one from the Crystallography Open Database", "before_relaxation": {"space_group": "C2/c", "cell": {"a": 15.662, "b": 8.987, "c": 31.196, "beta": 100.76}, "sites": [["Tl", "8f", 0.0086, 0.2388, 0.1425], ["Tl", "8f", 0.0395, 0.2594, 0.8078], ["Tl", "8f", 0.083, 0.0902, 0.5849], ["Tl", "8f", 0.083, 0.4103, 0.9298], ["Tl", "8f", 0.1055, 0.4425, 0.2383], ["Tl", "8f", 0.1348, 0.4749, 0.036], ["Tl", "8f", 0.1456, 0.0757, 0.0003], ["Tl", "8f", 0.1486, 0.0452, 0.695], ["Tl", "8f", 0.195, 0.0964, 0.3124], ["Tl", "8f", 0.2144, 0.2439, 0.4379], ["Tl", "8f", 0.2205, 0.2372, 0.1204], ["Te", "4e", 0, 0.0988, 0.25], ["Te", "8f", 0.0317, 0.2437, 0.4825], ["Te", "8f", 0.1048, 0.41, 0.6284], ["Te", "8f", 0.1131, 0.0634, 0.895], ["Te", "8f", 0.1584, 0.434, 0.3511], ["Te", "8f", 0.2307, 0.2498, 0.774]]}}, "values": {"volume_Å3_per_atom": 44.1, "density_g_per_cm3": 6.73, "formation_energy_eV_per_atom": -0.376, "band_gap_eV": 1.04, "least_direct_gap_eV": 1.04, "magnetic_order": "none"}, "measured": ["The calculation began from the structure of COD 2012689 (Černý et al., Acta Crystallographica C, 2002, doi:10.1107/S0108270102005085)."], "notes_on_the_results": {"notes": ["Relaxed Tl₂Te: space group C2/c, 66 atoms in the primitive cell, 44.10 Å³ per atom, 6.73 g/cm³", "Neighbours: Tl1 and Tl2 have 4 Te at 3.31 to 3.88 Å [TlTe₄, with angles of 85 to 151°]. Tl3, Tl6, Tl8 and Tl11 have 3 Te at 3.24 to 3.60 Å [TlTe₃ trigonal pyramid; more Te from 4.07 Å]. Tl4 has 4 Te at 3.32 to 3.83 Å [TlTe₄, with angles of 91 to 160°; 1 more Te at 4.22 Å]. Tl5 has 4 Te at 3.38 to 3.85 Å [TlTe₄, with angles of 80 to 172°; 1 more Te at 4.21 Å]. Tl7 and Tl10 have 3 Te at 3.28 to 3.52 Å and 1 Tl at 3.75 Å [TlTe₃, with angles of 90 to 105°]. Tl9 has 5 Te at 3.42 to 4.05 Å and 4 Tl at 4.01 to 4.29 Å. Te1 has 8 Tl at 3.52 to 3.70 Å [TeTl₈ square antiprism]. Te2 has 7 Tl at 3.31 to 3.83 Å. Te3 has 6 Tl at 3.24 to 3.88 Å. Te4 has 8 Tl at 3.31 to 4.05 Å. Te5 has 6 Tl at 3.28 to 3.53 Å. Te6 has 8 Tl at 3.32 to 3.85 Å.", "DFT ends in this structure both from the starting structure and from a learned potential's guess.", "Formation energy: −0.376 eV per atom, from hcp Tl (space group P6_3/mmc) and trigonal Te (space group P3_121).", "Magnetism: no moments survive from a start with parallel spins.", "Band gap (BLYP): 1.04 eV, direct, at Γ. Spin–orbit coupling, which is left out, may narrow this gap. In our tests on 202 insulators with thallium, pooled over methods from PBE and r²SCAN to hybrids and G₀W₀, it took 0.15 eV off the gap in the median, and up to 1.0."]}, "run_times": {"this_calculation": ["The learned potential PET-MAD, first guess at the structure, which DFT may not use (66 atoms): 12 s on 4 vCPUs (Intel Xeon).", "BLYP single point, 2 runs (66 atoms, 9 k-points, spin-polarised): 1.9 to 2.2 min each on 16 vCPUs (Intel Xeon).", "BLYP relaxation, 5 runs (66 atoms): from 22 s (9 k-points, 2 steps) to 3.3 min (12 k-points, 14 steps) on 16 vCPUs, summing to 6.9 min.", "BLYP single point with band energies, 2 runs (66 atoms, 9 k-points): 60 s (bands at 26 k-points) and 78 s (bands at 13 k-points) on 16 vCPUs (AMD EPYC).", "Together these used 3.5 vCPU-hours."]}}